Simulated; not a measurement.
{"formula": "Nb2CuZn", "space_group": "P4/mmm", "property": "Bader charges", "method": {"name": "r²SCAN, with Bader's analysis of the density", "program": "our DFT code", "known_error": "In our tests on over 100 crystals, our DFT code's and VASP's mean charges of an element differed by 0.01 e in the median, and by about 0.3 e at most, in perchlorates, where our DFT code's match a calculation with all the electrons."}, "notes": ["A Bader charge is not an oxidation state: in a salt it's usually smaller, and in an alloy it also counts how the atoms share the space.", "Our own script averages the atoms' charges, and gives any maximum of the density on a bond between two like atoms of a non-metal or metalloid to those atoms.", "Electrons between the atoms, as in an electride, count as an atom's unless the density has a maximum there."], "values": {"mean_charges_e": {"Nb": 0.65, "Cu": -0.73, "Zn": -0.56}, "mean_basin_volumes_Å3": {"Nb": 15.6, "Cu": 14.8, "Zn": 15.3}}, "structure": {"cell": {"a": 2.803, "c": 7.802}, "sites": [["Nb", "2g", 0, 0, 0.245], ["Cu", "1c", 0.5, 0.5, 0], ["Zn", "1d", 0.5, 0.5, 0.5]], "relaxed_in": "r²SCAN", "starting_structure": "a calculated one from the Alexandria database"}, "ground_state": {"method": "r²SCAN", "program": "our DFT code", "energy_above_hull_meV_per_atom": 84, "magnetic_order": "none"}, "run_times": {"this_property": ["Our DFT code, r²SCAN single point with Bader charges (4 atoms, 3,468 k-points): 20 s on 4 vCPUs (AMD EPYC)."]}}